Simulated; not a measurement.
{"formula": "Zr3Cu4Si4", "space_group": "Immm", "property": "orbital make-up of the electronic states", "method": {"name": "r²SCAN, with Löwdin's projections of the states", "program": "our DFT code", "known_error": "In our tests on 61 crystals, our DFT code and VASP agreed within 0.05 eV on a centre and 1 point on a share nine times in ten, but another choice of orbitals often changes a share by 10 to 60% of itself, and typically moves a centre by 0.1 eV, or by 0.3 for an early metal's d and 0.7 for a metal's p."}, "notes": ["Our DFT code projects the states on free atoms' orbitals, made orthogonal by Löwdin's method, and our own script averages over energy, so counts and shares are approximate.", "A shell's centre is the mean energy of the middle 80% of its filled states, over all its element's atoms, and its marks are the means around their 10% and 90% points. Its count includes its share of the bonds, so a formally empty shell has one too.", "Energies are from the Fermi level, and states are counted down to −12 eV, or −17 for Zr 4d and Si 3p. A shell may have gaps between its marks, so its centre is a mean and needn't be a level. Weight in a distant band can pull a mark far out, and the centre too.", "Densities of states are of both spins, and are converged to about 5%, except beside narrow peaks and in dips. Those at the Fermi level are averaged over about 0.1 eV, so beside a steep edge they take in its tail.", "The rest of the states lies in shells that aren't named, such as most elements' outer s, or in no orbital, as between the atoms. Most metals' empty p shells aren't projected on, so their neighbours' counts and shares take in part of that weight."], "values": {"filled_shells": {"Zr 4d": {"electrons_per_atom": 3.3, "centre_eV": -2.81, "lower_mark_eV": -7.2, "upper_mark_eV": -0.4}, "Cu 3d": {"electrons_per_atom": 9.7, "centre_eV": -4.22, "lower_mark_eV": -5.4, "upper_mark_eV": -2.8}, "Si 3p": {"electrons_per_atom": 3.2, "centre_eV": -3.96, "lower_mark_eV": -6.9, "upper_mark_eV": -1.5}}, "states_at_the_fermi_level_per_eV_per_atom": 0.44, "mean_states_per_eV_per_atom_in_ranges_from_the_fermi_level": {"−1.5 to 0 eV": 0.3, "−0.3 to 0 eV": 0.39, "0 to 0.3 eV": 0.45, "0 to 1.5 eV": 0.39}, "shares_at_the_fermi_level_percent": {"Zr 4d": 68, "Si 3p": 11, "Cu 3d": 9, "the rest": 12}, "states_at_the_fermi_level_per_eV_per_atom_of_its_element": {"Zr 4d": 1.09, "Cu 3d": 0.1, "Si 3p": 0.13}}, "structure": {"cell": {"a": 3.926, "b": 6.375, "c": 13.059}, "sites": [["Zr", "2a", 0, 0, 0], ["Zr", "4j", 0.5, 0, 0.3749], ["Cu", "8l", 0, 0.3083, 0.3304], ["Si", "4h", 0, 0.1906, 0.5], ["Si", "4i", 0, 0, 0.2156]], "relaxed_in": "r²SCAN", "starting_structure": "a calculated one from the Materials Project"}, "ground_state": {"method": "r²SCAN", "program": "our DFT code", "energy_above_hull_meV_per_atom": 0, "magnetic_order": "none"}, "notes_on_the_results": {"notes": ["Within 1.5 eV of the Fermi level the density of states, per eV and atom and averaged over about 0.1 eV, is highest (0.50) at the lower end of that range. Within 1.5 eV of the Fermi level it is lowest (0.19) at −0.85 eV."]}, "run_times": {"this_property": ["Our DFT code, r²SCAN single point with density of states (11 atoms, 10×10×10 k-mesh, 18×18×18 k-mesh for the density of states): 44 s on 16 vCPUs (AMD EPYC)."]}}